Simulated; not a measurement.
{"formula": "Cs2PoI6", "space_group": "Fm-3m", "property": "refractive index and optical absorption", "method": {"name": "r²SCAN with spin–orbit coupling, by independent particles, with the shift that would give HSE06's gap without the coupling, and without excitons, local fields or phonons", "program": "dft", "known_error": "In our tests it missed 15 measured gaps of compounds of Tl, Pb or Bi by 0.4 eV on average, mostly too low, and eight refractive indices were 4% too high."}, "notes": ["Each transition is smeared by 0.1 eV, which limits how well an onset is placed.", "The remaining notes are on the crystal's structure and ground state.", "Nearly all the compounds of Po from which the hull is built are copies of like elements' compounds, so a missing competing phase is likelier than usual.", "Without spin–orbit coupling, the gap in r²SCAN+rVV10 of a compound of Pb, Bi or Po can be far wider than the real one, as it is in PbTe and Bi₂Te₃.", "With spin–orbit coupling a gap in r²SCAN+rVV10 is usually too narrow, so it needn't be nearer the real one than the gap without."], "caution": "Some of these results are doubtful; see the notes after them.", "values": {"refractive_index_at_long_wavelengths": 2.49, "electronic_permittivity": 6.21, "refractive_index_at_589_nm": 3.32, "abbe_number": null, "onset_of_direct_absorption_at_1_per_μm_eV": 1.63, "onset_above_band_gap_eV": 0.07, "onset_of_direct_absorption_at_10_per_μm_eV": 1.91, "direct_absorption_at_589_nm_per_μm": 33, "efficiency_of_an_ideal_solar_cell_0.5_μm_thick_by_direct_absorption_percent": 29.0}, "structure": {"cell": {"a": 11.786}, "sites": [["Cs", "8c", 0.25, 0.25, 0.25], ["Po", "4a", 0, 0, 0], ["I", "24e", 0.2542, 0, 0]], "relaxed_in": "r²SCAN+rVV10", "starting_structure": "a calculated one from the Materials Cloud three-dimensional crystals database, as copied in the data set Massive Atomic Diversity"}, "ground_state": {"method": "r²SCAN+rVV10", "program": "dft", "energy_above_hull_meV_per_atom": 0, "magnetic_order": "none"}, "notes_on_the_results": {"notes": ["Every transition is moved up by 0.42 eV, which without the coupling would make the least direct gap 2.48 eV, as in HSE06. The coupling narrows r²SCAN's least direct gap by 0.92 eV, to 1.13 eV, which the shift makes 1.55 eV. The band gap is taken as 1.55 eV too, since the change in r²SCAN's would leave the one in HSE06 at 1.58 eV, above that direct gap.", "Up to 9 eV, the mean ε₂, smoothed, has 5 peaks, of which the lowest in energy and the most prominent are 8.4 at 2.1 eV, 4.4 at 2.9 eV, 5.6 at 4.1 eV and 5.7 at 7.1 eV.", "Light of 589 nm lies above the direct gap, so the index there is the real part of a complex one, which we haven't tested and which can change fast with the wavelength. The index doesn't rise from 656 nm to 486, where it is 3.43 and 2.36, so it has no Abbe number.", "Sunlight (AM1.5G) offers 27.1 mA/cm² above the band gap of 1.55 eV, of which a film 500 nm thick on a mirror, with no reflection at its front, absorbs 25.1. With only the radiative loss of a perfect absorber with that gap, a film's efficiency would be 29.0%.", "Without the coupling, by the same functional and shift, absorption would reach 1 per μm at 2.48 eV, which is 0.30 eV above its band gap of 2.18 eV; the index at 589 nm would be 2.74; a film's efficiency would be 11.1%."]}, "run_times": {"this_property": ["r²SCAN single point, 2 runs (9 atoms): 5 s (3×3×3 k-mesh) and 8 s (5×5×5 k-mesh) on 4 vCPUs (AMD EPYC).", "r²SCAN single point with band energies, 2 runs (9 atoms, 3×3×3 k-mesh): 9 s (bands at 13 k-points) and 16 s (bands at 22 k-points) on 4 vCPUs (AMD EPYC).", "HSE06 single point with band energies (9 atoms, 3×3×3 k-mesh, bands at 3 k-points): 63 s on 16 vCPUs (AMD EPYC).", "r²SCAN+SOC single point with band energies (9 atoms, 3×3×3 k-mesh, with a search for the band edges over many further k-points): 1.7 min on 16 vCPUs (AMD EPYC).", "r²SCAN+SOC single point with independent-particle optics (9 atoms, 3×3×3 k-mesh, 18×18×18 k-mesh for the optics, 136 empty bands): 65 min on 16 vCPUs (AMD EPYC).", "r²SCAN single point with independent-particle optics (9 atoms, 3×3×3 k-mesh, 18×18×18 k-mesh for the optics, 68 empty bands): 1.8 min on 16 vCPUs (AMD EPYC).", "r²SCAN single point with independent-particle optics (9 atoms, 4×4×4 k-mesh, 68 empty bands): 2.6 min on 4 vCPUs (AMD EPYC).", "Together these used 19 vCPU-hours."]}}